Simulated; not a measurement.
{"formula": "Ir", "space_group": "Fm-3m", "property": "orbital make-up of the electronic states", "method": {"name": "r²SCAN, with Löwdin's projections of the states", "program": "our DFT code", "known_error": "In our tests on 61 crystals, our DFT code and VASP agreed within 0.05 eV on a centre and 1 point on a share nine times in ten, but another choice of orbitals often changes a share by 10 to 60% of itself, and typically moves a centre by 0.1 eV, or by 0.3 for an early metal's d and 0.7 for a metal's p."}, "notes": ["Our DFT code projects the states on free atoms' orbitals, made orthogonal by Löwdin's method, and our own script averages over energy, so counts and shares are approximate.", "A shell's centre is the mean energy of the middle 80% of its filled states, over all its element's atoms, and its marks are the means around their 10% and 90% points. Its count includes its share of the bonds, so a formally empty shell has one too.", "Energies are from the Fermi level, and states are counted down to −12 eV. A shell may have gaps between its marks, so its centre is a mean and needn't be a level. Weight in a distant band can pull a mark far out, and the centre too.", "Densities of states are of both spins, and are converged to about 5%, except beside narrow peaks and in dips. Those at the Fermi level are averaged over about 0.1 eV, so beside a steep edge they take in its tail.", "The rest of the states lies in shells that aren't named, such as most elements' outer s, or in no orbital, as between the atoms. Most metals' empty p shells aren't projected on, so their neighbours' counts and shares take in part of that weight.", "These states are calculated without spin–orbit coupling, which would split Ir 5d."], "caution": "The crystal's structure or ground state is in some doubt; see the notes after the results.", "values": {"filled_shells": {"Ir 5d": {"electrons_per_atom": 7.8, "centre_eV": -4.02, "lower_mark_eV": -7.1, "upper_mark_eV": -1.0}}, "states_at_the_fermi_level_per_eV_per_atom": 0.87, "mean_states_per_eV_per_atom_in_ranges_from_the_fermi_level": {"−1.5 to 0 eV": 0.85, "−0.3 to 0 eV": 0.83, "0 to 0.3 eV": 0.91, "0 to 1.5 eV": 1.08}, "shares_at_the_fermi_level_percent": {"Ir 5d": 95, "the rest": 5}, "states_at_the_fermi_level_per_eV_per_atom_of_its_element": {"Ir 5d": 0.83}}, "structure": {"cell": {"a": 3.844}, "sites": [["Ir", "4a", 0, 0, 0]], "relaxed_in": "r²SCAN", "starting_structure": "a measured one from the Crystallography Open Database"}, "ground_state": {"method": "r²SCAN", "program": "our DFT code", "energy_above_hull_meV_per_atom": 0, "magnetic_order": "none"}, "notes_on_the_results": {"notes": ["Within 1.5 eV of the Fermi level the density of states, per eV and atom and averaged over about 0.1 eV, is highest (1.50) at +0.80 eV. Within 1.5 eV of the Fermi level it is lowest (0.57) at the upper end of that range.", "The remaining notes are on the crystal's structure and ground state.", "Learned potentials relaxed some other structures of this formula and put them higher, and DFT didn't calculate them, so one may still be lower."]}, "run_times": {"this_property": ["Our DFT code, r²SCAN single point with density of states (1 atom, 16×16×16 k-mesh, 29×29×29 k-mesh for the density of states): 2 s on 4 vCPUs (AMD EPYC)."]}}